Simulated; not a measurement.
{"formula": "In2(CN2)3", "space_group": "R-3c", "property": "point defect", "of": {"defect": "P on N's site"}, "method": {"name": "r²SCAN supercell at one k-point, searched from several starting structures in PBEsol, relaxed in VASP, given its energies by single points in our DFT code, corrected for its size, and set against HSE06's band edges", "program": "VASP 6.6.1 for the supercells' structures, with our DFT code for their energies, our DFT code for the band edges and the permittivity, and pydefect 0.10.1 for the correction", "known_error": "This sort of defect wasn't checked systematically, but donors' levels deeper than 0.1 eV were 0.4 eV from measured ones on average, and anion vacancies' 0.6 eV, and localised holes were up to 0.8 eV too deep; formation energies were 0.5 eV off for Schottky and Frenkel pairs, nearly all in halides, and a like calculation of neutral oxygen vacancies was 0.8 eV off. All those tests but the oxygen vacancies' had VASP's energies for the supercells, and not our DFT code's. The cells weren't relaxed again in our DFT code, which would usually change the energies only slightly."}, "notes": ["Charges from +4 to −2 were calculated, in a supercell of 66 atoms whose images lie 10.3 Å apart. There, at one mean-value k-point, away from Γ, VASP relaxed 22 defect structures with PBEsol, and then, with r²SCAN, the best at each charge that the defect held. A relaxation stops, often at its first step in the second functional, once it is predicted to gain under 4 meV more in the first or 8 meV in the second, and that gain is counted. One that runs out of steps may have up to 50 meV left. The size correction (after Kumagai and Oba) uses a static permittivity of 6.3 to 14.2 by axis.", "The remaining notes are on the crystal's structure and ground state.", "The gap in r²SCAN is typically 20 to 30% too narrow, by our tests."], "caution": "Some of these results are doubtful; see the notes after them.", "structure": {"cell": {"a": 6.094, "c": 28.914}, "sites": [["In", "12c", 0, 0, 0.1638], ["C", "18e", 0.303, 0, 0.25], ["N", "36f", 0.0047, 0.3987, 0.9574]], "relaxed_in": "r²SCAN", "starting_structure": "a calculated one from the Alexandria database"}, "values": {"host_band_gap_eV": 3.37, "stable_charges": null, "transition_levels": [{"charges": "+4/+1", "above_valence_band_eV": null, "below_conduction_band_eV": null}, {"charges": "+1/0", "above_valence_band_eV": null, "below_conduction_band_eV": null}], "formation_energy_with_fermi_level_at_valence_band_top_eV": {"+4": null, "+3": null, "+2": null, "+1": 2.34, "0": 3.35, "-1": 7.02}, "formation_energy_with_fermi_level_in_mid_gap_eV": 3.35, "growth_for_these_energies": {"chemical_potentials_from_elements_at_0_K_eV": {"P": -1.6, "N": -0.02}, "in_equilibrium_with": ["elemental C", "solid InN from the Materials Project", "solid In₃P₆N₁₃ from our own calculations"]}, "unpaired_electrons": {"+4": null, "+1": 1, "0": 0}}, "ground_state": {"method": "r²SCAN", "program": "our DFT code", "energy_above_hull_meV_per_atom": 0, "magnetic_order": "none"}, "notes_on_the_results": {"notes": ["Aligned by the mean electrostatic potential, HSE06's valence-band top lies 0.48 eV below r²SCAN's, and its conduction-band bottom 0.25 eV above r²SCAN's, whose gap is 2.64 eV with the supercell's settings. Unless it is said below, a deep level stays put while those edges move, so its depth changes by that edge's shift.", "The formation energies and levels are from single points in our DFT code with r²SCAN, at the same k-point, on the structures that VASP relaxed: the perfect cell's and the defect's at charges of +4, +3, +2, +1, 0, −1 and −2, and also as the trapped hole distorts it. The elements' energies are our DFT code's too, as the chemical potentials are. The structures, the spins, the orbitals that decide which states count and the relaxation that follows a capture are VASP's. So are r²SCAN's own gap and band edges above, and the energy by which the perfect crystal traps a carrier, which therefore compares only roughly with the energies here.", "At the level (+1/0) the hole is localised on and around one P (one with 1 C and 2 In neighbours). Its energy is taken from the orbital that it empties, in the distorted cell with that orbital filled, since r²SCAN would spread it out, and moves with the valence-band top from r²SCAN to HSE06. In our tests holes that spread this far over their neighbours came out 0.2 to 0.3 eV too deep in a cell of the usual size. No negative state was found to be stable in the gap (though the crossing (0/−1) lies only 0.30 eV inside the conduction band).", "At a charge of 0, it has 1 C at 1.66 Å, where N had 1 C at 1.22 Å, and lies 1.0 Å off the site. At a charge of +4, it has 2 N at 1.76 Å and 1 C at 1.86 Å, where N had 1 C at 1.22 Å, and lies 2.5 Å off the site, and one C atom has moved 1.0 Å off its site. At a charge of +1 the defect has the localised hole. 38% of its orbital is on one P, with 22% in all on two N nearby. The P's bond to C, of 1.66 Å, lengthens by 0.01 Å, and its 2 bonds to In, of 2.54 to 2.62 Å, lengthen by between 0.16 and 0.26 Å. The P moves 0.23 Å relative to those neighbours.", "At a charge of +2 it or the atoms near it can rearrange, but the best such structure that was found didn't come out stable: it has 1 C at 1.71 Å, 1 N at 1.80 Å and 1 In at 2.58 Å, where N had 1 C at 1.22 Å and 1 In at 2.21 Å, and lies 1.4 Å off the site, and one N atom has moved 0.7 Å towards the defect's site.", "By these energies the crystal can't form from N₂ at 1000 K and 1 bar (−1.03 eV for N), so the growth that needs the least of that gas is taken, whether or not it is the best.", "The following capture's numbers are only for information, and aren't settled, since the carrier is loosely trapped, and in GaN such a one's emission came out 0.8 eV too low. At a charge of +1 the defect can capture an electron from the conduction-band bottom, which frees 2.35 eV. The atoms then move, by 2.7 amu^½ Å in mass-weighted distance, and give 0.81 eV to phonons, so the emission peaks at 1.54 eV. Of that relaxation, 0.29 eV is the correction for the cell's size, mostly for the ions' polarisation beyond it. The motion and its forces are only those within the cell. By the forces that set off that motion, the phonons' mean energy is 64 meV, and so the Huang–Rhys factor is 12. That makes the band 0.54 eV wide at half its height in the cold, and 0.58 eV at 300 K. The two states' parabolas cross 0.74 eV up, which is the classical barrier to capture without light. Any error in HSE06's gap passes into these energies.", "By this method a hole also traps itself in the perfect crystal, by 0.27 eV, so no more than the rest of its depth binds it to the defect.", "With the Fermi level at the valence-band top, the formation energy is 11.10 eV at a charge of −2. By these runs that charge is never stable, and in a larger cell the defect may not keep it.", "With the Fermi level near enough to the valence-band top its energy is below zero, so it would form until it had pushed the Fermi level back. The supercell's shape and volume were held, and the strain around this P reaches its images, so the formation energies may be too high or too low.", "At a charge of −1, where it isn't stable, the last carriers may be the band's own, which only so small a cell holds near the defect. The size correction reaches 3.1 eV, so the energy at a charge of +4 and +3 is less sure. No charge more positive than +4 was calculated, though it may reach one, so a level may be missing, and the formation energy too high. At a charge of +4 it has moved so far that it is really an interstitial beside a vacancy. An electron that might trap itself beside it wasn't sought. Only the nearest neighbours are listed, so longer bonds may be left out. HSE06 often makes so wide a gap too narrow, by a few tenths of an eV or, in the widest, by over 2 eV, so levels may lie further from one edge or both than is given, and one just inside the true gap may be missed. The edges' error also passes into the formation energies of charged states, and of those with a shallow or localised carrier.", "With two or more holes, this defect may have a lower structure than the search found, since the atoms around it can then bond or move in more ways than were tried. So the values that this is likeliest to change aren't given, and the others are for the structures that were found."]}, "run_times": {"this_property": ["Our DFT code, r²SCAN single point (22 atoms, 32 k-points): 6 s on 4 vCPUs (Intel Xeon Platinum 8375C).", "Our DFT code, HSE06 single point with band energies (22 atoms, 32 k-points, bands at 1 k-point): 28 s on 16 vCPUs (AMD EPYC).", "Our DFT code, r²SCAN single point with band energies (22 atoms, 64 k-points, bands at 4 k-points): 2 s on one H100 GPU.", "Our DFT code, r²SCAN DFPT Γ-point phonons, permittivity and Born charges with their ground state (22 atoms, 49 k-points, further k-points of its own for the field's response): 2.1 min on 4 vCPUs (AMD EPYC).", "pydefect, finite-size charge corrections, 28 runs: 2 to 4 s each on 4 vCPUs, summing to 75 s.", "Our DFT code, r²SCAN single point, 9 runs (66 atoms, 1 k-point): from 15 s to 34 s (spin-polarised, charged cell) on 4 vCPUs (Intel Xeon), summing to 3.3 min.", "Our DFT code, r²SCAN single point with band energies (22 atoms, 64 k-points, bands at 13 k-points): 15 s on 4 vCPUs (Intel Xeon).", "Its runs, timed or not, include those on the perfect crystal, and any on an element, but not those behind its hull of competing phases."]}}